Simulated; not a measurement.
{"formula": "TlIBr", "space_group": "I4/mmm", "property": "band gap", "method": {"name": "HSE06, without phonons or spin–orbit coupling, but for the values that name the coupling", "program": "dft", "known_error": "In our tests on ten halides of Tl or Pb, HSE06 without spin–orbit coupling missed the measured gap by 0.3 eV on average, either way."}, "notes": ["The change that spin–orbit coupling makes to the gap is from HSE06 made self-consistent with it.", "Coordinates of k are in the reciprocal axes of the conventional cell."], "structure": {"cell": {"a": 4.482, "c": 22.826}, "sites": [["Tl", "4e", 0, 0, 0.1593], ["I", "4e", 0, 0, 0.4392], ["Br", "4e", 0, 0, 0.3014]], "relaxed_in": "r²SCAN+rVV10", "starting_structure": "a calculated one, made by putting other elements into a structure from the Materials Project or the Crystallography Open Database and relaxing it with the learned potential PET-OMat"}, "values": {"band_gap_eV": 2.33, "gap_type": "indirect", "valence_top_at": "zone-boundary point k = (0.5, 0, 0.5)", "conduction_bottom_at": "Γ", "least_direct_gap_eV": 2.6, "least_direct_gap_at": "Γ", "band_gap_with_spin_orbit_eV": 2.17, "least_direct_gap_with_spin_orbit_eV": 2.23}, "ground_state": {"method": "r²SCAN+rVV10", "program": "dft", "energy_above_hull_meV_per_atom": 13, "band_gap_eV": 1.83, "band_gap_with_spin_orbit_eV": 1.56, "magnetic_order": "none"}, "run_times": {"this_property": ["HSE06 single point with band energies, 2 runs (6 atoms): 11 s (25 k-points, bands at 2 k-points) and 13 s (49 k-points, bands at 5 k-points) on 16 vCPUs (Intel Xeon).", "HSE06+SOC single point with band energies (6 atoms, 25 k-points, bands at 2 k-points): 29 s on 16 vCPUs (AMD EPYC 9R45).", "Together these used 14 vCPU-minutes."]}}